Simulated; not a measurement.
{"formula": "Ba3Tb2P4S16", "space_group": "Pbcn", "property": "the gap and the moments in HISS, a hybrid with two range separations", "method": {"name": "a middle-range hybrid, starting from the crystal as relaxed in r²SCAN", "program": "dft", "run_in": "HISS", "in_general": "HISS has exact exchange only at middle range (Lucero et al., 2012). Spin–orbit coupling and zero-point motion are left out. Allowing for those, in our tests it usually beat HSE06 in main-group semiconductors above 1.5 eV (tetrahedral ones mostly within 0.3), copper and silver halides, and wide-gap ionic crystals, though there it stays too narrow. Narrower gaps were too wide, and transition-metal oxides' by up to 3 eV. The DFT code gives the levels and the moments, and our own scripts find the band edges among them.", "caveats": ["The 4f electrons of Tb are held in the core, so these bands lack their levels, some of which may really lie inside a gap.", "The authors of HISS fitted its three parameters partly to the band gaps of a small set of solids, and this crystal may have been among them.", "Our PAW files hold the 4f electrons of Tb in the core, as those of a trivalent ion, so its 4f moments and levels are left out unless a method treats that shell by name."]}, "notes": ["The DFT code calculated the crystal as relaxed in r²SCAN, with no atom moved, in HISS, which has exact exchange only at middle range, on PBE: at most 36%, where two electrons are 0.8 Å apart, and none where they meet or are far apart.", "The 4f electrons of Tb are held in the core, so these bands lack their levels, some of which may really lie inside a gap."], "structure": {"cell": {"a": 19.291, "b": 10.359, "c": 12.725}, "sites": [["Ba", "4c", 0, 0.1171, 0.25], ["Ba", "8d", 0.2272, 0.2107, 0.6082], ["Tb", "8d", 0.0735, 0.372, 0.8875], ["P", "8d", 0.1028, 0.4956, 0.1399], ["P", "8d", 0.131, 0.0625, 0.9515], ["S", "8d", 0.017, 0.388, 0.0996], ["S", "8d", 0.0322, 0.1192, 0.9147], ["S", "8d", 0.0688, 0.3204, 0.6691], ["S", "8d", 0.1467, 0.0695, 0.1119], ["S", "8d", 0.1498, 0.1151, 0.3943], ["S", "8d", 0.152, 0.4342, 0.2691], ["S", "8d", 0.1677, 0.4945, 0.5147], ["S", "8d", 0.1918, 0.2076, 0.8865]], "relaxed_in": "r²SCAN", "starting_structure": "a measured one from the Crystallography Open Database"}, "values": {"band_gap_by_HISS_in_eV": 3.84, "excess_of_the_least_direct_gap_over_the_band_gap_by_HISS_in_eV": 0.01}, "notes_on_the_results": {"notes": ["Band gap (HISS): 3.84 eV, indirect, from Γ to a point near k = (0.06, 0.19, 0.21). At their nearest, the two edges' k-points lie 0.16 Å⁻¹ apart. The least direct gap is 3.85 eV, at a point near k = (0, 0, 0.17). r²SCAN's own gap is 2.73 eV, and its least direct gap is 2.74 eV. Here k is in the reciprocal axes of the conventional cell."]}, "run_times": {"this_calculation": ["HISS single point with band energies (100 atoms, 2 k-points, bands at 2 k-points): 73 min on 32 vCPUs (AMD EPYC)."]}}